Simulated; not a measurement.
{"material": "amorphous SiO₂/largely crystalline HfO₂ with an oxide layer of Ge, at 3.6×10¹⁴ cations/cm²", "family": "thinner and thicker dipole layers between amorphous silica and largely crystalline hafnia", "design": {"dopant": "Ge", "codopant": null, "share": 50, "cations": 4}, "added_cations_1e14_per_cm2": {"Ge": 3.63}, "method": "Learned potentials made this structure. NEP89 quenched the two films, and PET-MAD relaxed them, and then, with every mass set to 25 u, melted the middle of the stack at 5000 K, held it at 3200 K for 4.5 ps, cooled it to 1400 K in 9 ps and then to 100 K, and relaxed it. r²SCAN at 500 eV (PAW, Γ point, dipole correction) then relaxed it for up to 12 steps, towards 0.12 eV/Å. Atoms tagged 0 stayed where the potentials put them, and those tagged 2 moved as one body. The undoped stacks' and crystalline oxides' values were calculated beforehand in the DFT code, with the same PAW files. A threshold shift is the vacuum step of a blank, which is the same stack with a layer of HfO₂, less this stack's. The blank's layer has as many cations as this one. What HSE06 adds to the blank is taken from a blank with eight. No cell was tested for whether bonds still join the silica to the hafnia.", "check_against_measurements": "At this dose the method failed its check. With La, Al and Y, mean shifts from the blank were 0.165 V off, where predicting no shift gives 0.166, though the three came out in the measured order. From the stack with no layer, which wasn't the check's zero, they were 0.05 V off. The measured values were interpolated or scaled from other doses, and the other elements and quantities are unchecked at this one. No measured shift was compared for Ge.", "limits": "There is no silicon channel, gate metal or fixed charge, and the layer was put at the interface by hand. The potentials have no explicit long-range electrostatics. PET-MAD's energies favour large dipoles more than r²SCAN's do, so it probably exaggerates differences between layers. The slab's free faces can set its gap. The melt's height is fixed by an assumed volume for each oxide, which the added thickness mostly repeats.", "note": "This is one small glass. Its step scatters from glass to glass by 0.6 to 1.2 V, depending on the layer, so only the mean of many is a prediction. A state's shares are as the DFT code divides it among the atoms, and another division would give other shares.", "zero_of_the_shifts": "The blank only adds HfO₂ to HfO₂, which should shift nothing, yet its vacuum step lies 0.21 ± 0.05 V from that of the stack with no layer, for an unknown cause. So the zero of these shifts is unsure by about that much, and those from the blank were mostly more negative than the measured ones.", "threshold_shift_of_all_cells_V": {"mean": 0.013, "standard_error": 0.075, "cells": 125, "mean_from_the_stack_with_no_layer": 0.232}, "r2SCAN": {"vacuum_step_hafnia_less_silica_eV": -0.868, "slab_gap_eV": 3.908, "highest_filled_state_shares": {"O": 0.95, "Si": 0.0, "Hf": 0.05, "Ge": 0.0}, "lowest_empty_state_shares": {"O": 0.52, "Si": 0.01, "Hf": 0.26, "Ge": 0.21}, "threshold_shift_V": -1.051, "largest_force_left_eV_per_angstrom": 1.247, "dopants": {"Ge": {"effective_coordination_number": 4.18, "oxygen_bond_angstrom": 1.785, "share_of_its_oxygens_on_Si": 0.29, "share_of_its_oxygens_on_Hf": 0.76}}, "Si_O_Si_bridges": 44, "oxygens_on_one_Si": 8, "O_O_bonds": 0}, "structure_from_the_learned_potentials": {"cell_angstrom": [10.5, 10.5, 28.0], "elements": "O O O O O O O O Si O Si O O O Si O Si O O Si O Si O O Si Si Si O O O Si O O O Si O Si O O O Si O O O O O O O O Si Si Si Si O Si O O O O Si O O Si O Si O Si O O O Si Si Hf O O Hf Hf O O O O Hf O O O O O Hf O Hf O O O O Hf O O Hf O Hf O Hf O O O O O O Hf O O O O Hf Hf Hf O Hf O O Hf O O O Hf O Hf O O O Hf Hf O O Hf O Hf O O O Hf O Hf O O O O O Ge Ge Ge Ge O O O O", "tags": "001010101101101100101000000111100101010101101000101000101111001110101011212122221212212111121121211212122211222212112122112122122122112111121211111111111111", "positions_angstrom": [[5.346, 7.885, 5.626], [6.791, 5.822, 6.026], [8.304, 9.21, 12.822], [0.037, 2.566, 6.842], [5.279, 5.648, 11.303], [3.437, 4.273, 8.26], [7.463, 6.888, 12.162], [1.665, 0.792, 5.873], [4.619, 9.527, 11.444], [7.024, 2.018, 10.087], [1.586, 2.216, 6.636], [7.447, 5.147, 10.148], [10.248, 8.353, 11.115], [2.336, 8.826, 7.372], [8.217, 1.074, 9.52], [1.661, 3.145, 10.097], [7.77, 0.373, 6.474], [4.191, 5.452, 6.002], [6.363, 4.707, 13.487], [1.474, 7.513, 7.848], [5.475, 2.944, 11.908], [8.383, 5.905, 6.296], [7.542, 0.557, 8.07], [5.347, 9.317, 7.822], [9.937, 8.491, 6.086], [5.214, 8.133, 8.937], [2.143, 9.734, 6.011], [10.366, 3.348, 11.997], [5.694, 8.733, 12.324], [4.198, 8.69, 10.083], [9.316, 9.597, 11.589], [5.153, 6.782, 8.021], [8.458, 3.424, 8.161], [1.158, 4.534, 14.031], [2.932, 2.97, 9.075], [5.259, 0.425, 11.031], [5.375, 6.476, 6.424], [9.415, 4.14, 18.432], [8.534, 5.994, 7.921], [2.207, 7.472, 12.02], [9.028, 3.075, 6.663], [2.206, 1.985, 13.799], [9.976, 4.54, 9.702], [8.937, 9.77, 6.175], [0.268, 5.912, 11.822], [9.098, 7.178, 5.549], [3.725, 9.862, 5.57], [1.899, 6.135, 7.069], [8.443, 10.192, 10.352], [8.52, 4.809, 9.031], [7.037, 8.193, 13.061], [2.922, 4.879, 6.83], [5.168, 9.394, 6.193], [10.449, 7.977, 7.54], [7.714, 4.312, 14.31], [0.84, 8.941, 5.307], [6.494, 7.656, 9.856], [10.319, 0.258, 12.121], [9.251, 0.743, 18.902], [0.036, 3.162, 10.372], [6.382, 10.398, 5.76], [2.355, 1.893, 8.022], [0.917, 7.22, 11.068], [4.283, 2.397, 9.711], [5.19, 4.449, 12.404], [8.192, 1.866, 5.966], [5.513, 1.953, 10.655], [2.261, 3.598, 6.038], [1.451, 7.168, 9.486], [8.988, 4.465, 5.811], [10.469, 4.73, 12.899], [6.664, 6.385, 10.853], [3.99, 2.433, 22.268], [6.566, 9.127, 17.157], [2.7, 4.186, 22.638], [5.171, 7.936, 15.988], [1.324, 4.185, 21.168], [0.202, 9.436, 20.872], [7.982, 5.928, 20.678], [7.976, 9.43, 20.677], [9.969, 0.76, 15.079], [3.986, 9.433, 22.269], [7.183, 4.561, 15.831], [5.455, 5.934, 20.87], [5.14, 7.683, 22.689], [6.92, 4.306, 18.957], [2.728, 9.434, 20.686], [5.303, 4.175, 16.616], [9.23, 6.392, 16.954], [0.097, 7.725, 17.514], [6.837, 0.608, 15.389], [7.946, 7.682, 22.63], [6.753, 0.595, 18.927], [3.988, 7.832, 18.4], [1.323, 7.686, 21.17], [8.091, 2.726, 14.072], [2.695, 0.684, 22.64], [2.916, 9.52, 18.35], [1.368, 5.774, 17.182], [3.992, 5.933, 22.266], [4.8, 6.112, 16.814], [6.575, 4.185, 21.163], [1.508, 0.744, 18.989], [10.387, 7.686, 22.693], [5.142, 4.184, 22.691], [2.698, 7.686, 22.642], [1.151, 2.666, 17.201], [1.585, 7.627, 18.996], [9.235, 9.433, 22.261], [2.732, 5.937, 20.685], [0.204, 2.436, 20.872], [5.451, 9.436, 20.873], [6.163, 2.441, 17.285], [9.236, 2.435, 22.262], [5.678, 0.42, 17.078], [0.001, 0.639, 17.418], [5.138, 0.685, 22.693], [2.767, 2.454, 18.617], [7.945, 0.686, 22.626], [10.385, 0.684, 22.69], [0.88, 0.534, 13.701], [4.15, 9.666, 16.519], [7.948, 4.187, 22.639], [6.893, 7.533, 19.053], [6.568, 0.685, 21.161], [7.978, 2.442, 20.678], [8.014, 9.291, 18.597], [0.207, 5.936, 20.877], [10.389, 4.183, 22.692], [3.805, 3.591, 15.463], [1.321, 0.685, 21.168], [9.236, 5.932, 22.264], [9.397, 9.389, 17.11], [3.79, 7.691, 14.534], [6.57, 7.685, 21.16], [3.954, 4.102, 18.257], [3.078, 6.084, 18.503], [3.985, 0.9, 18.308], [1.41, 9.226, 14.18], [2.73, 2.431, 20.686], [8.15, 6.005, 18.582], [5.452, 2.436, 20.873], [7.855, 2.464, 18.527], [1.359, 9.49, 17.119], [9.665, 1.878, 9.799], [3.359, 9.808, 12.432], [3.66, 4.494, 12.917], [6.632, 7.902, 14.593], [2.742, 8.425, 13.385], [2.691, 3.63, 14.082], [0.502, 4.282, 17.722], [8.308, 1.473, 15.239], [9.08, 5.021, 13.733], [1.594, 4.224, 19.141], [9.405, 7.708, 19.09], [8.882, 2.055, 16.814]]}, "structure_after_r2SCAN": {"cell_angstrom": [10.5, 10.5, 28.0], "elements": "O O O O O O O O Si O Si O O O Si O Si O O Si O Si O O Si Si Si O O O Si O O O Si O Si O O O Si O O O O O O O O Si Si Si Si O Si O O O O Si O O Si O Si O Si O O O Si Si Hf O O Hf Hf O O O O Hf O O O O O Hf O Hf O O O O Hf O O Hf O Hf O Hf O O O O O O Hf O O O O Hf Hf Hf O Hf O O Hf O O O Hf O Hf O O O Hf Hf O O Hf O Hf O O O Hf O Hf O O O O O Ge Ge Ge Ge O O O O", "tags": "001010101101101100101000000111100101010101101000101000101111001110101011212122221212212111121121211212122211222212112122112122122122112111121211111111111111", "positions_angstrom": [[5.346, 7.885, 5.626], [6.791, 5.822, 6.026], [8.562, 9.262, 12.692], [0.037, 2.566, 6.842], [5.33, 5.759, 11.458], [3.437, 4.273, 8.26], [7.586, 6.967, 12.035], [1.665, 0.792, 5.873], [4.644, 9.6, 11.534], [6.995, 1.884, 10.136], [1.586, 2.216, 6.636], [7.415, 5.129, 10.128], [10.278, 8.128, 10.948], [2.336, 8.826, 7.372], [8.233, 1.04, 9.512], [1.644, 3.149, 10.071], [7.77, 0.373, 6.474], [4.191, 5.452, 6.002], [6.337, 4.882, 13.766], [1.474, 7.513, 7.848], [5.673, 3.147, 11.932], [8.383, 5.905, 6.296], [7.542, 0.557, 8.07], [5.347, 9.317, 7.822], [9.937, 8.491, 6.086], [5.214, 8.133, 8.937], [2.143, 9.734, 6.011], [10.343, 3.327, 11.957], [5.868, 8.919, 12.322], [4.302, 8.805, 10.128], [9.557, 9.516, 11.416], [5.153, 6.782, 8.021], [8.458, 3.424, 8.161], [1.209, 4.364, 14.003], [2.932, 2.97, 9.075], [5.036, 0.628, 11.314], [5.375, 6.476, 6.424], [9.666, 4.278, 17.775], [8.534, 5.994, 7.921], [2.411, 7.37, 11.783], [9.028, 3.075, 6.663], [2.491, 1.812, 13.624], [9.973, 4.56, 9.695], [8.937, 9.77, 6.175], [0.54, 5.779, 11.746], [9.098, 7.178, 5.549], [3.725, 9.862, 5.57], [1.899, 6.135, 7.069], [8.603, 10.155, 10.263], [8.52, 4.809, 9.031], [7.259, 8.294, 12.937], [2.922, 4.879, 6.83], [5.168, 9.394, 6.193], [10.449, 7.977, 7.54], [7.919, 4.652, 14.219], [0.84, 8.941, 5.307], [6.503, 7.653, 9.822], [10.826, 0.004, 11.774], [9.542, 0.923, 18.096], [0.026, 3.163, 10.346], [6.382, 10.398, 5.76], [2.355, 1.893, 8.022], [1.04, 7.102, 10.962], [4.285, 2.493, 9.797], [5.248, 4.568, 12.567], [8.192, 1.866, 5.966], [5.509, 2.054, 10.757], [2.261, 3.598, 6.038], [1.561, 7.088, 9.414], [8.988, 4.465, 5.811], [10.596, 4.69, 12.839], [6.693, 6.403, 10.832], [4.25, 2.683, 21.388], [6.786, 9.479, 16.506], [2.961, 4.436, 21.758], [5.365, 8.116, 15.726], [1.584, 4.435, 20.288], [0.462, 9.686, 19.992], [8.242, 6.179, 19.798], [8.237, 9.68, 19.797], [10.247, 0.896, 14.335], [4.247, 9.683, 21.389], [7.645, 5.134, 15.756], [5.715, 6.184, 19.99], [5.401, 7.934, 21.809], [7.054, 4.48, 18.14], [2.988, 9.684, 19.806], [5.658, 4.379, 16.418], [10.089, 6.133, 16.22], [0.554, 7.983, 16.539], [7.16, 0.682, 14.566], [8.206, 7.932, 21.75], [7.04, 0.9, 18.1], [4.284, 8.205, 17.584], [1.584, 7.936, 20.29], [8.148, 3.106, 13.749], [2.956, 0.934, 21.76], [3.214, 9.911, 17.532], [2.017, 6.042, 16.269], [4.252, 6.183, 21.386], [4.934, 6.214, 16.331], [6.836, 4.435, 20.283], [1.788, 1.069, 18.121], [10.647, 7.936, 21.813], [5.403, 4.434, 21.811], [2.958, 7.936, 21.761], [1.246, 3.025, 16.335], [1.845, 7.954, 18.096], [9.495, 9.683, 21.381], [2.992, 6.187, 19.805], [0.465, 2.686, 19.992], [5.711, 9.686, 19.993], [6.626, 2.651, 16.328], [9.497, 2.685, 21.382], [5.938, 0.732, 16.259], [0.296, 0.935, 16.609], [5.398, 0.935, 21.813], [2.977, 2.818, 17.624], [8.205, 0.936, 21.746], [10.645, 0.935, 21.81], [1.353, 0.206, 13.395], [4.409, 9.976, 15.701], [8.208, 4.437, 21.759], [7.193, 7.661, 18.094], [6.828, 0.936, 20.281], [8.239, 2.693, 19.798], [8.363, 9.502, 17.739], [0.468, 6.187, 19.997], [10.65, 4.433, 21.812], [3.831, 3.38, 15.632], [1.582, 0.935, 20.288], [9.497, 6.183, 21.384], [9.744, 9.602, 16.25], [3.999, 7.53, 14.318], [6.831, 7.935, 20.28], [4.325, 4.362, 17.948], [3.404, 6.326, 17.699], [4.273, 1.229, 17.514], [1.315, 8.753, 14.036], [2.99, 2.682, 19.806], [8.451, 6.107, 17.631], [5.712, 2.686, 19.992], [8.215, 2.669, 17.725], [1.706, 9.882, 16.237], [9.644, 1.897, 9.782], [3.295, 9.681, 12.513], [3.751, 4.465, 13.138], [6.943, 7.855, 14.437], [2.776, 8.106, 13.313], [2.744, 3.452, 14.19], [0.657, 4.767, 16.78], [8.591, 1.606, 14.49], [9.268, 5.296, 13.585], [1.804, 4.562, 18.22], [9.664, 7.834, 17.987], [9.203, 2.246, 16.025]]}, "run_times": ["melt and quench of 2 cells with the learned potential PET-MAD, 64 runs (156 atoms): 2,518 to 5,607 s each on 4 vCPUs (AMD EPYC, Intel Xeon).", "r²SCAN relaxation, 128 runs (156 atoms): 89 to 1,239 s each on 16 vCPUs (AMD EPYC, Intel Xeon).", "HSE06 single point, 3 runs (156 atoms): 444 to 1,556 s each on 16 vCPUs (AMD EPYC, Intel Xeon)."]}